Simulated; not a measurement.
{"formula": "SrLa4Se5", "space_group": "C2/m", "property": "electric field gradients and quadrupole couplings", "method": {"name": "r²SCAN+rVV10", "program": "dft", "known_error": "In our tests on 74 crystals, 83 quadrupole couplings of various elements lay typically 10% from the measured ones, and within 25% four times in five, though small ones can be far off."}, "notes": ["The gradients are for atoms at rest. Vzz is the tensor's principal value of largest size. A coupling is the size of eQVzz/h, for the isotope's tabulated quadrupole moment Q (Stone, IAEA, INDC(NDS)-0833, 2021). A site's number counts its element's sites in the structure's order."], "caution": "Some of these results are doubtful; see the notes after them.", "values": {"sites": {"Sr": {"Vzz_1e21_V_per_m2": 0.29, "asymmetry": 0.98, "isotope": "87Sr", "quadrupole_coupling_size_MHz": 2.16, "highest_NQR_line_MHz": 0.33}, "La1": {"Vzz_1e21_V_per_m2": -0.21, "asymmetry": 0.93, "Vzz_axis": "at 23° to its shortest bond (to Se)", "isotope": "139La", "quadrupole_coupling_size_MHz": 1.07, "highest_NQR_line_MHz": 0.208}, "La2": {"Vzz_1e21_V_per_m2": 0.98, "asymmetry": 0.08, "Vzz_axis": "towards a neighbouring Se", "isotope": "139La", "quadrupole_coupling_size_MHz": 4.89, "highest_NQR_line_MHz": 1.05}, "Se1": {"Vzz_1e21_V_per_m2": -0.37, "asymmetry": 0.29}, "Se2": {"Vzz_1e21_V_per_m2": -0.66, "asymmetry": 0.18}, "Se3": {"Vzz_1e21_V_per_m2": 0.99, "asymmetry": 0.24}}}, "structure": {"cell": {"a": 14.327, "b": 4.311, "c": 10.581, "beta": 119.48}, "sites": [["Sr", "2a", 0, 0, 0], ["La", "4i", 0.1973, 0, 0.7923], ["La", "4i", 0.4013, 0, 0.5968], ["Se", "2c", 0, 0, 0.5], ["Se", "4i", 0.1979, 0, 0.3], ["Se", "4i", 0.3971, 0, 0.098]], "relaxed_in": "r²SCAN+rVV10", "starting_structure": "a guess, made by putting other elements into a known structure and scaling its cell"}, "ground_state": {"method": "r²SCAN+rVV10", "program": "dft", "energy_above_hull_meV_per_atom": 22, "magnetic_order": "none"}, "notes_on_the_results": {"notes": ["At La1, a coarser mesh of k-points changes the gradient by 16%.", "At La2, a coarser mesh of k-points changes the gradient by 6%.", "At Sr, Se1, Se2 and Se3, a coarser mesh of k-points may change the gradient by up to a quarter, or by 0.04 × 10²¹ V/m² where it is small.", "Where the asymmetry is near 1, Vzz's sign and axis say little.", "The remaining notes are on the crystal's structure and ground state.", "Another structure of this formula, one from Alexandria in space group I4/mmm, lies 7 meV per atom below the crystal."]}, "run_times": {"this_property": ["r²SCAN+rVV10 single point with electric field gradients, 2 runs (10 atoms): 42 s (735 k-points) and 48 s (1,600 k-points) on 16 vCPUs (Intel Xeon)."]}}